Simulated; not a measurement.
{"formula": "Y5As4Te", "space_group": "Immm", "property": "optical response and colour of a metal", "method": {"name": "r²SCAN+rVV10", "program": "dft", "known_error": "In our tests on 21 metals, its reflectance near 633 nm missed the measured one by 4 percentage points in the median, but by 19 to 28 in copper, TiN and AuAl₂, and in an earlier test by 38 in VN."}, "notes": ["The spectrum is that of independent particles, without local fields or spin–orbit coupling. The free electrons' damping isn't calculated, but taken as 0.1 eV. The transitions between bands are smeared by 0.1 eV, and their lifetimes, which would smooth peaks and dips, are left out.", "A reflectance is a flat surface's at normal incidence, and the colour is that of its mirror reflection in daylight. They and ε are means over polarisations. The film is free-standing and has that mean ε, and the sunlight is AM1.5G. The sphere is far smaller than the wavelength, and a value for a range is a mean over photon energy.", "The lowest plasmon is taken as the first energy at which ε₁ rises through zero with an ε₂ under 2, or under 5 if that zero is sharp. The strongest peak of energy loss can lie far higher."], "caution": "The crystal's structure or ground state is in some doubt; see the notes after the results.", "values": {"unscreened_plasma_energy_of_free_electrons_eV": 3.24, "least_unscreened_plasma_energy_over_polarisations_eV": 2.74, "polarisation_of_plasmon_and_onset": "along b", "lowest_plasmon_eV": 1.05, "interband_onset_eV": null, "width_of_clear_window_above_plasmon_eV": 0.45, "reflectance_percent": {"450 nm": 36, "550 nm": 35, "633 nm": 32, "650 nm": 32}, "permittivity_at_633_nm": {"ε1": 10, "ε2": 6.4}, "interband_ε2": {"0.5 eV": 9.3, "0.75 eV": 2.1, "1 eV": 0.98, "1.25 eV": 0.65, "1.5 eV": 1.5, "2 eV": 6.4, "3 eV": 9.8, "5 eV": 9.5}, "colour_CIELAB": {"L*": 65, "a*": -3, "b*": -2, "C*": 3}, "sunlight_absorbed_by_an_opaque_piece_percent": 64, "daylight_through_a_10_nm_film_percent": 43, "width_of_hyperbolic_range_eV": 0.0, "absorption_of_a_small_sphere_in_water_um2_per_um3": {"400 to 700 nm": 9.9, "700 to 1350 nm": 7.5}, "mean_interband_ε2_from_800_to_2500_nm": 1.9}, "structure": {"cell": {"a": 4.139, "b": 5.88, "c": 20.795}, "sites": [["Y", "2a", 0, 0, 0], ["Y", "4i", 0, 0, 0.1986], ["Y", "4i", 0, 0, 0.389], ["As", "4j", 0.5, 0, 0.0994], ["As", "4j", 0.5, 0, 0.297], ["Te", "2d", 0.5, 0, 0.5]], "relaxed_in": "r²SCAN+rVV10", "starting_structure": "a calculated one from the Alexandria database"}, "ground_state": {"method": "r²SCAN+rVV10", "program": "dft", "energy_above_hull_meV_per_atom": 15, "magnetic_order": "none"}, "notes_on_the_results": {"notes": ["The free electrons' plasma energy is 3.24 eV (3.3 along a, 3.6 along b and 2.7 along c). The plasmon is given for light polarised along b, where the crystal conducts best. With the transitions between bands, the lowest plasmon lies at 1.05 eV, where that polarisation's ε₁ rises through zero and ε₂, with the free electrons' part, is 1.3. By axis, the lowest plasmons are: 1.04 eV along a, 1.05 eV along b and 1.05 eV along c.", "Up to 8 eV, the mean ε₂ of the transitions between bands has a local peak of 9.9 at 4.6 eV. For light polarised along b, the ε₂ of the transitions between bands is already over 1 at 0.3 eV, the lowest energy that is looked at, so no onset is given. But it falls under 1 higher up. Counting only energies below 5 eV, it stays there longest from 0.43 eV, and that stretch ends at 1.50 eV. It stays under 1 from the plasmon up to 1.50 eV, which is a clear window of 0.45 eV.", "At 633 nm, depending on the polarisation, it reflects 31% along a, 32% along b and 33% along c, a contrast of 2 points.", "Between 0.5 and 5 eV, a small sphere of it in water absorbs with its most prominent peak at 0.94 eV, where its cross-section for each volume is 44 μm² per μm³ and ε is −3.2 + 1.8i. The sphere's plasmon needs ε₁ near −3.5 and a small ε₂.", "From 5.48 eV to 5.77 eV, ε₁ is negative for one polarisation and positive for another, and that is the widest of several such stretches. But to count as hyperbolic it has to be larger in size than ε₂ in both, and no such range is 0.05 eV wide. Within that stretch it comes nearest at 5.56 eV, where ε is 0.95 + 8.5i along a, 1.2 + 9.2i along b and −0.17 + 8.7i along c.", "The remaining notes are on the crystal's structure and ground state.", "Another structure of this formula, one built by analogy with a form of Th₅As₄Te, in space group C2/m, lies 13 meV per atom below the crystal."]}, "run_times": {"this_property": ["r²SCAN+rVV10 single point with independent-particle optics (10 atoms, 288 k-points, 96 empty bands, k·p interpolation between the k-points): 12 min on 16 vCPUs (AMD EPYC)."]}}